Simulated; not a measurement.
{"formula": "RbScSnBr6", "space_group": "P312", "property": "band gap", "method": {"name": "HSE06, without phonons or spin–orbit coupling, but for the values that name the coupling", "program": "dft", "known_error": "In our tests on 31 oxides and halides of Zn, Cd, Ga, In, Ge, Sn or Sb, HSE06's gap was nearly always narrower than the measured one, by 0.55 eV on average."}, "notes": ["HSE06's band edges were sought on its k-mesh, at points where the ground state's bands lie at or near their edges, and where its own levels pointed to a narrower gap. So a place that symmetry doesn't fix is usually taken from those bands, and is only rough.", "The change that spin–orbit coupling makes to the gap is from HSE06 made self-consistent with it.", "Coordinates of k are in the reciprocal axes of the conventional cell."], "values": {"band_gap_eV": 3.59, "gap_type": "indirect", "valence_top_at": "near k = (0.67, −0.33, 0.25)", "conduction_bottom_at": "near k = (0.33, 0.33, 0.07)", "least_direct_gap_eV": 3.63, "least_direct_gap_at": "near k = (0.67, −0.33, 0.17)", "band_gap_with_spin_orbit_eV": 3.5, "gap_type_with_spin_orbit": "indirect, but nearly direct", "least_direct_gap_with_spin_orbit_eV": 3.52}, "structure": {"cell": {"a": 7.357, "c": 7.018}, "sites": [["Rb", "1a", 0, 0, 0], ["Sc", "1d", "1/3", "2/3", 0.5], ["Sn", "1f", "2/3", "1/3", 0.5], ["Br", "6l", 0.0307, 0.387, 0.2768]], "relaxed_in": "r²SCAN+rVV10", "starting_structure": "a calculated one from the Alexandria database"}, "ground_state": {"method": "r²SCAN+rVV10", "program": "dft", "energy_above_hull_meV_per_atom": 43, "band_gap_eV": 2.77, "band_gap_with_spin_orbit_eV": 2.69, "magnetic_order": "none"}, "notes_on_the_results": {"notes": ["At their nearest, the two edges' k-points lie 0.29 Å⁻¹ apart."]}, "run_times": {"this_property": ["HSE06 single point with band energies, 2 runs (9 atoms): 11 s (12 k-points, bands at 3 k-points) and 23 s (36 k-points, bands at 4 k-points) on 16 vCPUs (AMD EPYC).", "HSE06+SOC single point with band energies (9 atoms, 12 k-points, bands at 3 k-points): 73 s on 16 vCPUs (AMD EPYC).", "Together these used 29 vCPU-minutes."]}}